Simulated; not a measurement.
{"formula": "C3H3O3N2Br", "space_group": "P2_1/m", "property": "Bader charges", "method": {"name": "r²SCAN+rVV10, with Bader's analysis of the density", "program": "our DFT code", "known_error": "In our tests on over 100 crystals, our DFT code's and VASP's mean charges of an element differed by 0.01 e in the median, and by about 0.3 e at most, in perchlorates, where our DFT code's match a calculation with all the electrons."}, "notes": ["Sites are numbered by element in the order of the structure's list, and are given only where an element's atoms differ by 0.05 e or more.", "A Bader charge is not an oxidation state: in a salt it's usually smaller, and in an alloy it also counts how the atoms share the space.", "Our own script averages the atoms' charges, and gives any maximum of the density on a bond between two like atoms of a non-metal or metalloid to those atoms.", "The remaining notes are on the crystal's structure and ground state.", "In a crystal of molecules, the gap in r²SCAN+rVV10 was typically 35 to 45% narrower than by G₀W₀ in our tests."], "values": {"mean_charges_e": {"C": 0.74, "H": 0.08, "O": -0.66, "N": -0.31, "Br": 0.14}, "charges_of_unlike_sites_e": {"C1": 0.39, "C2": 0.46, "C3": 1.37, "O1": -0.47, "O2": -0.35, "O3": -1.15, "N1": -0.02, "N2": -0.59}, "mean_basin_volumes_Å3": {"C": 7.9, "H": 6.2, "O": 14.4, "N": 10.4, "Br": 30.8}}, "structure": {"cell": {"a": 6.731, "b": 6.112, "c": 6.959, "beta": 106.7}, "sites": [["C", "2e", 0.0471, 0.25, 0.2123], ["C", "2e", 0.5998, 0.25, 0.7608], ["C", "2e", 0.7365, 0.25, 0.9587], ["H", "2e", 0.2109, 0.25, 0.2223], ["H", "4f", 0.0056, 0.1034, 0.2814], ["O", "2e", 0.2348, 0.25, 0.6601], ["O", "2e", 0.4271, 0.25, 0.9903], ["O", "2e", 0.9394, 0.25, 0.9994], ["N", "2e", 0.4079, 0.25, 0.7764], ["N", "2e", 0.6354, 0.25, 0.0938], ["Br", "2e", 0.6554, 0.25, 0.5166]], "relaxed_in": "r²SCAN+rVV10", "starting_structure": "a measured one from the Crystallography Open Database"}, "ground_state": {"method": "r²SCAN+rVV10", "program": "our DFT code", "energy_above_hull_meV_per_atom": 672, "magnetic_order": "none"}, "notes_on_the_results": {"notes": ["The remaining notes are on the crystal's structure and ground state.", "Its volume ends 5% smaller than in the measured structure from which it began. The calculation leaves out thermal and zero-point expansion.", "The crystal's relaxation began in space group P2_1 with 24 atoms in the primitive cell, and ended within 0.03 Å of the higher symmetry of space group P2_1/m."]}, "run_times": {"this_property": ["Our DFT code, r²SCAN+rVV10 single point with Bader charges (24 atoms, 150 k-points): 25 s on 16 vCPUs (Intel Xeon)."]}}